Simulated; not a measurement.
{"material": "amorphous As₁₄Te₈₆", "nominal_atomic_percent": {"As": 14.0, "Te": 86.0}, "how_its_cells_were_made": "A learned potential (a NEP) cooled 6 melts of about 100 atoms (starting temperature 1200 K) at 0.7 to 2.1 K/ps, under 0.3 GPa, and another, PET-MAD, annealed them. VASP, in r²SCAN+rVV10 without spin, then relaxed each glass's atoms and volume at 0 K. The melts were cooled under a load, which was chosen to bring six trial glasses near their measured densities. So fast a quench leaves more disorder than a real glass has, and the composition may really crystallise or unmix.", "cell": "Number 1 of 6. One cell's values scatter about the glass's.", "atoms_in_the_cell": {"As": 14, "Te": 86}, "structure": {"method": "A learned potential's quench, last relaxed in r²SCAN+rVV10 by our DFT code.", "cubic_cell_side_angstrom": 15.259, "positions_angstrom": {"As": [[13.59, 0.86, 2.17], [0.54, 8.31, 2.17], [8.85, 6.35, 3.09], [6.72, 1.05, 13.51], [13.25, 6.36, 10.64], [6.56, 9.79, 7.6], [6.03, 5.89, 14.42], [13.86, 7.28, 0.88], [9.24, 13.44, 14.91], [0.76, 5.68, 4.77], [5.39, 6.85, 1.43], [10.32, 0.04, 2.82], [13.25, 3.95, 11.29], [14.97, 12.47, 14.68]], "Te": [[10.83, 10.53, 9.01], [4.12, 10.27, 1.64], [4.68, 13.32, 11.73], [5.96, 12.9, 3.02], [15.01, 5.05, 15.25], [14.01, 9.44, 9.22], [2.59, 6.57, 6.56], [1.08, 15.07, 12.32], [12.93, 14.95, 6.46], [8.04, 14.89, 11.67], [3.57, 12.31, 7.52], [14.21, 11.38, 1.68], [6.28, 13.9, 7.5], [7.23, 7.85, 13.2], [0.07, 1.5, 9.56], [9.77, 9.89, 4.89], [6.41, 4.74, 5.04], [0.51, 6.92, 12.56], [13.83, 0.23, 13.42], [0.59, 3.84, 11.09], [6.53, 14.79, 0.82], [3.64, 3.1, 15.0], [11.01, 7.82, 3.51], [8.95, 1.78, 6.3], [2.37, 8.81, 15.23], [3.75, 3.59, 8.02], [11.15, 11.91, 13.64], [11.79, 10.23, 0.42], [1.42, 10.43, 7.21], [7.68, 11.45, 14.21], [12.34, 5.75, 6.45], [6.07, 4.47, 2.3], [7.23, 11.7, 5.94], [13.68, 8.52, 13.84], [1.98, 6.13, 2.49], [1.2, 8.72, 10.47], [8.6, 8.21, 7.01], [12.96, 10.92, 5.61], [4.99, 1.29, 9.13], [0.77, 12.66, 10.99], [12.65, 4.39, 13.85], [7.3, 6.86, 9.45], [1.53, 2.4, 2.81], [11.81, 0.3, 9.25], [11.47, 1.02, 0.65], [4.3, 1.99, 12.59], [5.08, 12.51, 14.37], [4.49, 7.8, 5.03], [14.39, 6.36, 8.2], [7.78, 4.43, 8.03], [14.51, 2.49, 7.08], [1.75, 13.87, 0.43], [9.57, 4.3, 12.32], [7.55, 8.26, 1.94], [9.72, 12.83, 2.17], [3.69, 6.45, 13.4], [10.43, 1.04, 11.85], [13.08, 12.02, 10.04], [7.06, 0.07, 4.99], [14.56, 7.85, 4.64], [15.04, 12.64, 6.44], [10.48, 8.88, 11.26], [11.87, 3.35, 7.9], [2.18, 14.68, 8.22], [1.17, 13.21, 3.09], [4.57, 7.35, 9.48], [8.38, 2.82, 14.48], [4.16, 2.93, 5.4], [4.85, 10.62, 11.03], [4.33, 5.01, 11.06], [7.36, 10.81, 9.92], [0.06, 1.59, 0.33], [9.66, 6.74, 13.84], [1.76, 0.86, 5.78], [2.97, 10.06, 4.16], [10.73, 6.44, 9.95], [11.03, 12.9, 6.21], [3.7, 14.18, 4.14], [13.51, 3.14, 3.61], [1.4, 10.93, 13.28], [7.45, 2.52, 9.96], [10.78, 3.46, 3.71], [9.31, 14.92, 8.12], [10.24, 4.9, 1.33], [3.79, 1.06, 1.8], [8.04, 1.38, 2.46]]}}, "density": {"method": "The volume that VASP's r²SCAN+rVV10 gave after the learned potential's quench.", "known_error": "It was about 4% under the measured density in 32 chalcogenide glasses and films.", "g_per_cm3": 5.62}, "thermal_conductivity": {"method": "Calculated by the harmonic theory of Allen and Feldman, in r²SCAN+rVV10 without spin, by our plane-wave PAW DFT code. That relaxed the cell's atoms again at its volume, to 0.003 eV/Å, and found its force constants by perturbation theory, at 300 eV and Γ. They were interpolated to 4×4×4 wavevectors. The long-ranged forces of the Born charges are left out in this cell, where the filled and empty levels at that k-point, which may be a defect's, lie within 0.5 eV, and the levels there are smeared by 0.05 eV. A mode's diffusivity sums its couplings to the others by the heat flux, and we gave that sum's delta function a Gaussian's standard deviation of 0.26 meV, which is four spacings of the lower half of the modes. The modes have Bose–Einstein statistics, and the structure is frozen at every temperature. Anharmonicity, the long free paths of sound waves, any electrons' heat and a film's interfaces are left out.", "known_error": "It usually reads low, and it failed its check on changes. For about 35 chalcogenide glasses and films at room temperature, it gave a median of about 0.75 of the measured value, and 0.6 to 1.15 for eight in ten. Most bulk selenides read about 0.7, as did Ge₂Sb₂Te₅, the best-measured film, while one laboratory's films and two Te-rich glasses mostly read high. It followed the changes among bulk Ge–Ga–Se glasses, but among like tellurides it did worse than assuming none. Other temperatures are unchecked, and many such glasses soften or crystallise below 600 K.", "cautions": ["Some of these results are doubtful; see the notes after them."], "at_300_k_w_per_m_k": 0.132, "along_x_y_and_z_at_300_k_w_per_m_k": [0.132, 0.13, 0.134], "by_temperature_w_per_m_k": {"100 K": 0.125, "150 K": 0.129, "200 K": 0.131, "250 K": 0.132, "300 K": 0.132, "400 K": 0.132, "500 K": 0.133, "600 K": 0.133}, "notes_on_the_results": {"cautions": ["In this cell, some interpolated modes away from Γ are imaginary, and are left out."]}}, "notes_on_the_results": {"remarks": ["2 of the 6 melts showed Bragg peaks at first, and ended amorphous only when cooled again, faster."]}, "run_times": ["r²SCAN+rVV10 relaxation, perturbation theory and Allen–Feldman sums in our DFT code (100 atoms): 3,792 s on 16 vCPUs (AMD EPYC)."]}